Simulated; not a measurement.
{"formula": "La2NiPdP2", "space_group": "P-6m2", "property": "electric field gradients and quadrupole couplings", "method": {"name": "r²SCAN", "program": "our DFT code", "known_error": "In our tests on 74 crystals, 83 quadrupole couplings of various elements lay typically 10% from the measured ones, and within 25% four times in five, though small ones can be far off."}, "notes": ["The gradients are for atoms at rest. Vzz is the tensor's principal value of largest size. A coupling is the size of eQVzz/h, for the isotope's tabulated quadrupole moment Q (Stone, IAEA, INDC(NDS)-0833, 2021). A site's number counts its element's sites in the structure's order.", "The gradient at Ni is less sure than the known error says. In our repeats of gradients over 0.3 × 10²¹ V/m² that passed our other checks, our DFT code's and VASP's sizes differed by over a quarter at 17 of 48 sites of Ni and 12 of 44 of Ir, against 4% of all others."], "caution": "Some of these results are doubtful; see the notes after them.", "structure": {"cell": {"a": 4.148, "c": 8.142}, "sites": [["La", "2g", 0, 0, 0.2443], ["Ni", "1c", "1/3", "2/3", 0], ["Pd", "1f", "2/3", "1/3", 0.5], ["P", "1d", "1/3", "2/3", 0.5], ["P", "1e", "2/3", "1/3", 0]], "relaxed_in": "r²SCAN", "starting_structure": "a calculated one from the Open Quantum Materials Database"}, "values": {"sites": {"La": {"Vzz_1e21_V_per_m2": -4.26, "asymmetry": 0.0, "Vzz_axis": "along c", "isotope": "139La", "quadrupole_coupling_size_MHz": 21.2, "highest_NQR_line_MHz": 4.54}, "Ni": {"Vzz_1e21_V_per_m2": 7.7, "asymmetry": 0.0, "isotope": "61Ni", "quadrupole_coupling_size_MHz": 30.2, "highest_NQR_line_MHz": 15.1}, "Pd": {"Vzz_1e21_V_per_m2": null}, "P1": {"Vzz_1e21_V_per_m2": -2.77, "asymmetry": 0.0}, "P2": {"Vzz_1e21_V_per_m2": -3.22, "asymmetry": 0.0}}}, "ground_state": {"method": "r²SCAN", "program": "our DFT code", "energy_above_hull_meV_per_atom": 26, "magnetic_order": "none"}, "notes_on_the_results": {"notes": ["In 10²¹ V/m², Vzz comes out as +21.4 (asymmetry 0.00) at Pd. That isn't given as a value, since it's what is left of large parts that cancel, on which our codes have disagreed.", "At Ni, P1 and P2, a coarser mesh of k-points may change the gradient by up to a quarter, or by 0.04 × 10²¹ V/m² where it is small."]}, "run_times": {"this_property": ["Our DFT code, r²SCAN single point with electric field gradients, 2 runs (6 atoms): 34 s (1,800 k-points) and 54 s (4,000 k-points) on 4 vCPUs (AMD EPYC)."]}}